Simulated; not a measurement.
{"material": "amorphous Ga₀.₇Hf₀.₃O₁.₆₅ on GaN", "family": "amorphous insulators on GaN and silicon carbide", "design": {"channel": "GaN", "host": "Ga", "guest": "Hf", "share": 0.3, "nitrogen": 0}, "what": "one periodic stack of amorphous Ga₀.₇Hf₀.₃O₁.₆₅ and GaN(0001), with two interfaces", "formula": "Ga152Hf14H18N120O85", "method": "Quenched from the melt with the learned potential PET-MAD, and partly relaxed in r²SCAN with the channel's inner planes held. The barriers use this stack's line-up, HSE06 edges for the channel, and dielectric-dependent PBE0 edges for the vibrating glass. The channel is two mirrored halves, whose backs are capped with hydrogen and face each other across a gap.", "check_against_measurements": {"summary": "Barriers for holes were compared with 18 photoemission values from three groups, mostly of simple oxides on GaN. A change of insulator within one group's values was 0.63 eV off, against 1.03 eV for predicting no change, but among the metal oxides alone it was hardly better than predicting no change. Barriers for electrons failed the same check (1.6 eV off, no better than no change), and oxynitrides, the interface's own dipole and the other properties are unchecked.", "properties": {"barrier for holes": {"bar": "missed, with an error in a change of 0.63 eV, where 0.5 was allowed and predicting no change gives 1.03", "least_change_taken_as_resolved": "0.65 eV"}}, "failed": {"barrier for electrons": "an error in a change of 1.63 eV, against a bar of 0.50 and 1.60 for predicting no change"}}, "known_limit": "Against 12 measured cases on GaN and SiC, ten of this method's conduction edges were within about 0.8 eV, as often high as low. MgO's was about 3 eV too low, and that of an oxide of Al and Ti 1.5 eV too high. So a change in the barrier for electrons between insulators was no better than predicting none.", "caveats": ["By our own rule, a cell is partly crystallised if its cations' strongest Bragg peak is over half a perfect crystal's. Glassy ones have 0.15 to 0.4 of it, and some lie between.", "The hybrid's gaps of these glasses can miss those of real films by about 2 eV either way. Silica's is 9.9 eV against a measured 8.9 (Afanas'ev and Stesmans, 2000), and MgO's barriers on GaN are 2.3 eV for holes and 0.1 for electrons, against a measured 1.2 and 2.8 (Supardan and colleagues, 2019)."], "against_photoemission": "This very pair wasn't compared. In the check's Ga₂O₃ on GaN, the insulator's conduction edge over the channel's valence edge is 0.38 eV below one group's measured value, and the barrier for holes is within 0.1 eV of one group's measured value. This design may miss by another amount.", "quench_ps": 13.8, "partly_crystallised": false, "strongest_bragg_peak_of_the_cations": 0.165, "barriers_ev": {"electrons": 0.772, "holes": 1.358}, "r2scan_gap_at_one_k_point_ev": 2.098, "largest_force_left_ev_angstrom": 0.134, "structure_from_learned_potential": {"lattice_angstrom": [[9.567, 5.524, 0.0], [-9.567, 5.524, 0.0], [0.0, 0.0, 46.415]], "sites_fractional": [["Ga", 0.0016, 0.495, 0.607], ["Ga", 0.174, 0.8402, 0.6034], ["Ga", 0.0036, 0.9995, 0.6031], ["Ga", 0.1658, 0.3322, 0.6065], ["Ga", 0.3388, 0.6699, 0.6061], ["Ga", 0.3331, 0.1689, 0.6042], ["Ga", 0.5041, 0.504, 0.6038], ["Ga", 0.6694, 0.8306, 0.6049], ["Ga", 0.5023, 0.9993, 0.6021], ["Ga", 0.6673, 0.3334, 0.6014], ["Ga", 0.849, 0.6697, 0.6067], ["Ga", 0.8334, 0.1655, 0.6045], ["N", 0.1681, 0.6658, 0.5927], ["N", 0.3395, 0.0069, 0.5893], ["N", 0.1679, 0.1698, 0.5903], ["N", 0.3329, 0.5005, 0.5921], ["N", 0.5031, 0.8319, 0.59], ["N", 0.5007, 0.3356, 0.59], ["N", 0.6776, 0.6662, 0.5914], ["N", 0.8348, 0.9995, 0.5914], ["N", 0.6692, 0.1669, 0.5895], ["N", 0.8386, 0.4995, 0.5916], ["N", 0.0055, 0.8348, 0.5896], ["N", 0.0013, 0.3321, 0.5912], ["Ga", 0.1668, 0.666, 0.5496], ["Ga", 0.334, 0.0013, 0.5479], ["Ga", 0.167, 0.1676, 0.5486], ["Ga", 0.3326, 0.4998, 0.5493], ["Ga", 0.5002, 0.8324, 0.5484], ["Ga", 0.4993, 0.3334, 0.5482], ["Ga", 0.6689, 0.6666, 0.5491], ["Ga", 0.8332, 0.9998, 0.5489], ["Ga", 0.6672, 0.1664, 0.5479], ["Ga", 0.8351, 0.5012, 0.549], ["Ga", 0.0002, 0.8331, 0.5482], ["Ga", 0.0004, 0.3335, 0.5491], ["N", 0.0, 0.5, 0.5347], ["N", 0.1667, 0.8333, 0.5347], ["N", 0.0, 0.0, 0.5347], ["N", 0.1667, 0.3333, 0.5347], ["N", 0.3333, 0.6667, 0.5347], ["N", 0.3333, 0.1667, 0.5347], ["N", 0.5, 0.5, 0.5347], ["N", 0.6667, 0.8333, 0.5347], ["N", 0.5, 0.0, 0.5347], ["N", 0.6667, 0.3333, 0.5347], ["N", 0.8333, 0.6667, 0.5347], ["N", 0.8333, 0.1667, 0.5347], ["Ga", 0.0, 0.5, 0.4926], ["Ga", 0.1667, 0.8333, 0.4926], ["Ga", 0.0, 0.0, 0.4926], ["Ga", 0.1667, 0.3333, 0.4926], ["Ga", 0.3333, 0.6667, 0.4926], ["Ga", 0.3333, 0.1667, 0.4926], ["Ga", 0.5, 0.5, 0.4926], ["Ga", 0.6667, 0.8333, 0.4926], ["Ga", 0.5, 0.0, 0.4926], ["Ga", 0.6667, 0.3333, 0.4926], ["Ga", 0.8333, 0.6667, 0.4926], ["Ga", 0.8333, 0.1667, 0.4926], ["N", 0.1667, 0.6667, 0.4788], ["N", 0.3333, 1.0, 0.4788], ["N", 0.1667, 0.1667, 0.4788], ["N", 0.3333, 0.5, 0.4788], ["N", 0.5, 0.8333, 0.4788], ["N", 0.5, 0.3333, 0.4788], ["N", 0.6667, 0.6667, 0.4788], ["N", 0.8333, 1.0, 0.4788], ["N", 0.6667, 0.1667, 0.4788], ["N", 0.8333, 0.5, 0.4788], ["N", 0.0, 0.8333, 0.4788], ["N", 1.0, 0.3333, 0.4788], ["Ga", 0.1667, 0.6667, 0.4366], ["Ga", 0.3333, 1.0, 0.4366], ["Ga", 0.1667, 0.1667, 0.4366], ["Ga", 0.3333, 0.5, 0.4366], ["Ga", 0.5, 0.8333, 0.4366], ["Ga", 0.5, 0.3333, 0.4366], ["Ga", 0.6667, 0.6667, 0.4366], ["Ga", 0.8333, 1.0, 0.4366], ["Ga", 0.6667, 0.1667, 0.4366], ["Ga", 0.8333, 0.5, 0.4366], ["Ga", 0.0, 0.8333, 0.4366], ["Ga", 1.0, 0.3333, 0.4366], ["N", 0.0, 0.5, 0.4228], ["N", 0.1667, 0.8333, 0.4228], ["N", 0.0, 0.0, 0.4228], ["N", 0.1667, 0.3333, 0.4228], ["N", 0.3333, 0.6667, 0.4228], ["N", 0.3333, 0.1667, 0.4228], ["N", 0.5, 0.5, 0.4228], ["N", 0.6667, 0.8333, 0.4228], ["N", 0.5, 0.0, 0.4228], ["N", 0.6667, 0.3333, 0.4228], ["N", 0.8333, 0.6667, 0.4228], ["N", 0.8333, 0.1667, 0.4228], ["Ga", 0.0, 0.5, 0.3807], ["Ga", 0.1667, 0.8333, 0.3807], ["Ga", 0.0, 0.0, 0.3807], ["Ga", 0.1667, 0.3333, 0.3807], ["Ga", 0.3333, 0.6667, 0.3807], ["Ga", 0.3333, 0.1667, 0.3807], ["Ga", 0.5, 0.5, 0.3807], ["Ga", 0.6667, 0.8333, 0.3807], ["Ga", 0.5, 0.0, 0.3807], ["Ga", 0.6667, 0.3333, 0.3807], ["Ga", 0.8333, 0.6667, 0.3807], ["Ga", 0.8333, 0.1667, 0.3807], ["N", 0.1667, 0.6667, 0.3669], ["N", 0.3333, 1.0, 0.3669], ["N", 0.1667, 0.1667, 0.3669], ["N", 0.3333, 0.5, 0.3669], ["N", 0.5, 0.8333, 0.3669], ["N", 0.5, 0.3333, 0.3669], ["N", 0.6667, 0.6667, 0.3669], ["N", 0.8333, 1.0, 0.3669], ["N", 0.6667, 0.1667, 0.3669], ["N", 0.8333, 0.5, 0.3669], ["N", 0.0, 0.8333, 0.3669], ["N", 1.0, 0.3333, 0.3669], ["H", 0.3333, 1.0, 0.3449], ["H", 0.1667, 0.1667, 0.3449], ["H", 0.3333, 0.5, 0.3449], ["H", 0.5, 0.8333, 0.3449], ["H", 0.6667, 0.6667, 0.3449], ["H", 0.6667, 0.1667, 0.3449], ["H", 0.8333, 0.5, 0.3449], ["H", 0.0, 0.8333, 0.3449], ["H", 1.0, 0.3333, 0.3449], ["Ga", 0.0006, 0.4993, 0.0002], ["Ga", 0.1688, 0.8351, 0.0005], ["Ga", 0.9994, 0.9983, 0.0007], ["Ga", 0.1603, 0.3331, 0.0003], ["Ga", 0.3315, 0.6651, 0.0014], ["Ga", 0.3326, 0.1696, 0.0002], ["Ga", 0.4954, 0.4981, 0.0014], ["Ga", 0.6644, 0.8296, 0.0021], ["Ga", 0.4986, 0.9996, 0.0025], ["Ga", 0.6667, 0.3327, 0.999], ["Ga", 0.828, 0.6591, 0.9967], ["Ga", 0.8327, 0.1621, 0.001], ["N", 0.1674, 0.6692, 0.0142], ["N", 0.3329, 0.0033, 0.0146], ["N", 0.1635, 0.1664, 0.0141], ["N", 0.3281, 0.4984, 0.0149], ["N", 0.499, 0.8323, 0.0149], ["N", 0.5012, 0.3335, 0.0135], ["N", 0.6658, 0.6629, 0.0138], ["N", 0.8325, 0.9962, 0.0143], ["N", 0.6672, 0.1667, 0.0137], ["N", 0.8325, 0.4979, 0.0132], ["N", 0.9965, 0.8278, 0.0121], ["N", 0.9944, 0.3294, 0.0145], ["Ga", 0.1668, 0.6671, 0.0561], ["Ga", 0.333, 0.0006, 0.0563], ["Ga", 0.1664, 0.1669, 0.0559], ["Ga", 0.3325, 0.4997, 0.0564], ["Ga", 0.4998, 0.833, 0.0566], ["Ga", 0.5005, 0.3331, 0.0558], ["Ga", 0.6673, 0.6657, 0.0558], ["Ga", 0.8337, 0.9999, 0.0563], ["Ga", 0.6673, 0.1676, 0.056], ["Ga", 0.8332, 0.5, 0.0553], ["Ga", 0.9989, 0.8317, 0.0551], ["Ga", 0.9996, 0.333, 0.0561], ["N", 0.0, 0.5, 0.0697], ["N", 0.1667, 0.8333, 0.0697], ["N", 0.0, 0.0, 0.0697], ["N", 0.1667, 0.3333, 0.0697], ["N", 0.3333, 0.6667, 0.0697], ["N", 0.3333, 0.1667, 0.0697], ["N", 0.5, 0.5, 0.0697], ["N", 0.6667, 0.8333, 0.0697], ["N", 0.5, 0.0, 0.0697], ["N", 0.6667, 0.3333, 0.0697], ["N", 0.8333, 0.6667, 0.0697], ["N", 0.8333, 0.1667, 0.0697], ["Ga", 0.0, 0.5, 0.1119], ["Ga", 0.1667, 0.8333, 0.1119], ["Ga", 0.0, 0.0, 0.1119], ["Ga", 0.1667, 0.3333, 0.1119], ["Ga", 0.3333, 0.6667, 0.1119], ["Ga", 0.3333, 0.1667, 0.1119], ["Ga", 0.5, 0.5, 0.1119], ["Ga", 0.6667, 0.8333, 0.1119], ["Ga", 0.5, 0.0, 0.1119], ["Ga", 0.6667, 0.3333, 0.1119], ["Ga", 0.8333, 0.6667, 0.1119], ["Ga", 0.8333, 0.1667, 0.1119], ["N", 0.1667, 0.6667, 0.1257], ["N", 0.3333, 1.0, 0.1257], ["N", 0.1667, 0.1667, 0.1257], ["N", 0.3333, 0.5, 0.1257], ["N", 0.5, 0.8333, 0.1257], ["N", 0.5, 0.3333, 0.1257], ["N", 0.6667, 0.6667, 0.1257], ["N", 0.8333, 1.0, 0.1257], ["N", 0.6667, 0.1667, 0.1257], ["N", 0.8333, 0.5, 0.1257], ["N", 0.0, 0.8333, 0.1257], ["N", 1.0, 0.3333, 0.1257], ["Ga", 0.1667, 0.6667, 0.1679], ["Ga", 0.3333, 1.0, 0.1679], ["Ga", 0.1667, 0.1667, 0.1679], ["Ga", 0.3333, 0.5, 0.1679], ["Ga", 0.5, 0.8333, 0.1679], ["Ga", 0.5, 0.3333, 0.1679], ["Ga", 0.6667, 0.6667, 0.1679], ["Ga", 0.8333, 1.0, 0.1679], ["Ga", 0.6667, 0.1667, 0.1679], ["Ga", 0.8333, 0.5, 0.1679], ["Ga", 0.0, 0.8333, 0.1679], ["Ga", 1.0, 0.3333, 0.1679], ["N", 0.0, 0.5, 0.1817], ["N", 0.1667, 0.8333, 0.1817], ["N", 0.0, 0.0, 0.1817], ["N", 0.1667, 0.3333, 0.1817], ["N", 0.3333, 0.6667, 0.1817], ["N", 0.3333, 0.1667, 0.1817], ["N", 0.5, 0.5, 0.1817], ["N", 0.6667, 0.8333, 0.1817], ["N", 0.5, 0.0, 0.1817], ["N", 0.6667, 0.3333, 0.1817], ["N", 0.8333, 0.6667, 0.1817], ["N", 0.8333, 0.1667, 0.1817], ["Ga", 0.0, 0.5, 0.2238], ["Ga", 0.1667, 0.8333, 0.2238], ["Ga", 0.0, 0.0, 0.2238], ["Ga", 0.1667, 0.3333, 0.2238], ["Ga", 0.3333, 0.6667, 0.2238], ["Ga", 0.3333, 0.1667, 0.2238], ["Ga", 0.5, 0.5, 0.2238], ["Ga", 0.6667, 0.8333, 0.2238], ["Ga", 0.5, 0.0, 0.2238], ["Ga", 0.6667, 0.3333, 0.2238], ["Ga", 0.8333, 0.6667, 0.2238], ["Ga", 0.8333, 0.1667, 0.2238], ["N", 0.1667, 0.6667, 0.2376], ["N", 0.3333, 1.0, 0.2376], ["N", 0.1667, 0.1667, 0.2376], ["N", 0.3333, 0.5, 0.2376], ["N", 0.5, 0.8333, 0.2376], ["N", 0.5, 0.3333, 0.2376], ["N", 0.6667, 0.6667, 0.2376], ["N", 0.8333, 1.0, 0.2376], ["N", 0.6667, 0.1667, 0.2376], ["N", 0.8333, 0.5, 0.2376], ["N", 0.0, 0.8333, 0.2376], ["N", 1.0, 0.3333, 0.2376], ["H", 0.3333, 1.0, 0.2596], ["H", 0.1667, 0.1667, 0.2596], ["H", 0.3333, 0.5, 0.2596], ["H", 0.5, 0.8333, 0.2596], ["H", 0.6667, 0.6667, 0.2596], ["H", 0.6667, 0.1667, 0.2596], ["H", 0.8333, 0.5, 0.2596], ["H", 0.0, 0.8333, 0.2596], ["H", 1.0, 0.3333, 0.2596], ["O", 0.8072, 0.1218, 0.9607], ["O", 0.8624, 0.3909, 0.9186], ["O", 0.6511, 0.0971, 0.9084], ["Ga", 0.9884, 0.5941, 0.6696], ["Hf", 0.1595, 0.0047, 0.9354], ["Ga", 0.4422, 0.4947, 0.8899], ["Ga", 0.2982, 0.3313, 0.9425], ["O", 0.0737, 0.0747, 0.861], ["O", 0.6455, 0.0426, 0.8075], ["O", 0.1807, 0.0498, 0.6894], ["Hf", 0.2668, 0.5446, 0.7234], ["Ga", 0.103, 0.4838, 0.7787], ["O", 0.6699, 0.8375, 0.6997], ["Ga", 0.251, 0.3456, 0.794], ["O", 0.4337, 0.4865, 0.8015], ["O", 0.3983, 0.7348, 0.7001], ["O", 0.9183, 0.8301, 0.6901], ["Ga", 0.2041, 0.0795, 0.7283], ["Ga", 0.0451, 0.0333, 0.7849], ["O", 0.0652, 0.4444, 0.7079], ["O", 0.1339, 0.6189, 0.9062], ["O", 0.8325, 0.7699, 0.7416], ["O", 0.0429, 0.8612, 0.789], ["O", 0.1048, 0.5981, 0.8086], ["O", 0.9115, 0.668, 0.8224], ["Ga", 0.7982, 0.6612, 0.7083], ["O", 0.7973, 0.6137, 0.9583], ["O", 0.1144, 0.3718, 0.8115], ["O", 0.3584, 0.6926, 0.9609], ["O", 0.8344, 0.129, 0.8582], ["O", 0.2226, 0.89, 0.6414], ["O", 0.8192, 0.9433, 0.9052], ["Ga", 0.5006, 0.3454, 0.658], ["O", 0.4938, 0.9478, 0.7509], ["Ga", 0.2905, 0.7248, 0.8765], ["Ga", 0.1466, 0.1581, 0.6626], ["O", 0.9873, 0.9876, 0.96], ["O", 0.2651, 0.5637, 0.861], ["Hf", 0.7683, 0.1296, 0.7702], ["Hf", 0.8816, 0.9664, 0.7121], ["O", 0.8436, 0.5887, 0.8871], ["O", 0.509, 0.9975, 0.6419], ["Ga", 0.9546, 0.0975, 0.8832], ["Ga", 0.5395, 0.5862, 0.7683], ["O", 0.7422, 0.8526, 0.8459], ["Ga", 0.1113, 0.7683, 0.8182], ["O", 0.665, 0.8179, 0.9618], ["O", 0.5555, 0.4495, 0.9131], ["O", 0.0348, 0.5058, 0.9625], ["Ga", 0.6719, 0.7952, 0.881], ["Hf", 0.5302, 0.6709, 0.6718], ["Ga", 0.5015, 0.6626, 0.9449], ["O", 0.2138, 0.17, 0.7961], ["O", 0.9958, 0.4614, 0.6477], ["O", 0.9813, 0.2588, 0.9028], ["O", 0.6524, 0.7952, 0.6431], ["Hf", 0.0835, 0.4391, 0.9285], ["O", 0.3783, 0.233, 0.7357], ["O", 0.4544, 0.8868, 0.8565], ["O", 0.4984, 0.5, 0.644], ["Hf", 0.3441, 0.8432, 0.6684], ["Hf", 0.8611, 0.6839, 0.7769], ["O", 0.4935, 0.0206, 0.694], ["O", 0.6283, 0.2672, 0.8776], ["Ga", 0.3008, 0.8371, 0.7609], ["O", 0.8048, 0.2598, 0.6945], ["O", 0.6259, 0.5702, 0.692], ["O", 0.68, 0.2291, 0.7471], ["Hf", 0.8787, 0.4029, 0.7285], ["O", 0.5681, 0.6114, 0.8627], ["Ga", 0.4619, 0.9715, 0.8211], ["O", 0.1289, 0.3039, 0.6466], ["Hf", 0.6481, 0.1695, 0.6655], ["Ga", 0.7814, 0.0082, 0.8276], ["Ga", 0.6637, 0.149, 0.9461], ["O", 0.9858, 0.1425, 0.689], ["O", 0.1434, 0.7492, 0.6852], ["O", 0.5418, 0.2842, 0.6934], ["O", 0.641, 0.3187, 0.6415], ["O", 0.4708, 0.679, 0.749], ["O", 0.0323, 0.9957, 0.6419], ["Ga", 0.5586, 0.8473, 0.7286], ["Hf", 0.734, 0.4792, 0.927], ["O", 0.3112, 0.182, 0.9612], ["Hf", 0.4872, 0.1253, 0.7285], ["O", 0.5322, 0.7065, 0.9074], ["O", 0.9245, 0.4271, 0.8537], ["O", 0.3603, 0.6928, 0.6464], ["O", 0.5016, 0.0, 0.9622], ["Ga", 0.5889, 0.5784, 0.8259], ["O", 0.4398, 0.1061, 0.8418], ["O", 0.8896, 0.0565, 0.7949], ["O", 0.2982, 0.4611, 0.9156], ["O", 0.3744, 0.8572, 0.9073], ["O", 0.3007, 0.8714, 0.8006], ["O", 0.3211, 0.0691, 0.8999], ["O", 0.9353, 0.6895, 0.6433], ["O", 0.226, 0.4278, 0.76], ["O", 0.7552, 0.0003, 0.7411], ["Ga", 0.4943, 0.4109, 0.7167], ["O", 0.3812, 0.3247, 0.8648], ["O", 0.8663, 0.5414, 0.7008], ["O", 0.2837, 0.9734, 0.7409], ["O", 0.151, 0.3396, 0.961], ["O", 0.3654, 0.4614, 0.7022], ["O", 0.0442, 0.8487, 0.9116], ["O", 0.8919, 0.5414, 0.7594], ["Ga", 0.8324, 0.5308, 0.8485], ["O", 0.6626, 0.3085, 0.9586], ["Ga", 0.347, 0.8415, 0.9455], ["Ga", 0.5191, 0.2935, 0.8503], ["Ga", 0.0674, 0.8709, 0.6643], ["Hf", 0.4744, 0.0435, 0.8841], ["O", 0.4611, 0.4964, 0.9625], ["Ga", 0.1102, 0.4889, 0.8387], ["Hf", 0.8155, 0.2708, 0.8836], ["O", 0.3299, 0.2083, 0.6437], ["O", 0.6888, 0.6822, 0.7948], ["O", 0.2085, 0.8713, 0.9608], ["O", 0.1509, 0.7637, 0.8586], ["O", 0.2, 0.6515, 0.7526], ["O", 0.1736, 0.1765, 0.9158], ["O", 0.9365, 0.322, 0.7641], ["Ga", 0.8208, 0.9679, 0.9445], ["Ga", 0.2379, 0.1596, 0.8792], ["O", 0.6067, 0.4926, 0.7482], ["Ga", 0.0364, 0.7066, 0.8921], ["Ga", 0.9724, 0.2925, 0.6698], ["O", 0.8123, 0.1734, 0.6442], ["O", 0.0401, 0.0482, 0.7442], ["O", 0.6529, 0.447, 0.8318]]}, "structure_after_r2scan": {"lattice_angstrom": [[9.567, 5.524, 0.0], [-9.567, 5.524, 0.0], [0.0, 0.0, 46.415]], "sites_fractional": [["Ga", 0.9998, 0.4949, 0.6068], ["Ga", 0.1719, 0.84, 0.6032], ["Ga", 0.0018, 0.9991, 0.6029], ["Ga", 0.1635, 0.3314, 0.6062], ["Ga", 0.3368, 0.6703, 0.606], ["Ga", 0.3313, 0.1693, 0.6044], ["Ga", 0.5023, 0.504, 0.6038], ["Ga", 0.6673, 0.8303, 0.605], ["Ga", 0.5004, 0.9996, 0.6021], ["Ga", 0.6653, 0.3332, 0.6013], ["Ga", 0.8469, 0.6693, 0.6064], ["Ga", 0.8306, 0.1651, 0.6043], ["N", 0.1664, 0.6658, 0.5925], ["N", 0.3377, 0.0074, 0.5893], ["N", 0.1665, 0.1696, 0.5901], ["N", 0.3313, 0.5007, 0.5921], ["N", 0.5015, 0.8323, 0.5901], ["N", 0.4988, 0.3358, 0.59], ["N", 0.6757, 0.6662, 0.5914], ["N", 0.8329, 0.9992, 0.5914], ["N", 0.6671, 0.1669, 0.5894], ["N", 0.8368, 0.4992, 0.5914], ["N", 0.0037, 0.8345, 0.5895], ["N", 0.9991, 0.3318, 0.5911], ["Ga", 0.1665, 0.666, 0.5496], ["Ga", 0.3339, 0.0016, 0.548], ["Ga", 0.1669, 0.1676, 0.5486], ["Ga", 0.3323, 0.4999, 0.5494], ["Ga", 0.5001, 0.8326, 0.5485], ["Ga", 0.499, 0.3334, 0.5483], ["Ga", 0.6688, 0.6667, 0.5492], ["Ga", 0.8329, 0.9998, 0.549], ["Ga", 0.6669, 0.1664, 0.5479], ["Ga", 0.8348, 0.501, 0.549], ["Ga", 0.0001, 0.8331, 0.5482], ["Ga", 0.0002, 0.3335, 0.5491], ["N", 0.0, 0.5, 0.5347], ["N", 0.1667, 0.8333, 0.5347], ["N", 0.0, 0.0, 0.5347], ["N", 0.1667, 0.3333, 0.5347], ["N", 0.3333, 0.6667, 0.5347], ["N", 0.3333, 0.1667, 0.5347], ["N", 0.5, 0.5, 0.5347], ["N", 0.6667, 0.8333, 0.5347], ["N", 0.5, 0.0, 0.5347], ["N", 0.6667, 0.3333, 0.5347], ["N", 0.8333, 0.6667, 0.5347], ["N", 0.8333, 0.1667, 0.5347], ["Ga", 0.0, 0.5, 0.4926], ["Ga", 0.1667, 0.8333, 0.4926], ["Ga", 0.0, 0.0, 0.4926], ["Ga", 0.1667, 0.3333, 0.4926], ["Ga", 0.3333, 0.6667, 0.4926], ["Ga", 0.3333, 0.1667, 0.4926], ["Ga", 0.5, 0.5, 0.4926], ["Ga", 0.6667, 0.8333, 0.4926], ["Ga", 0.5, 0.0, 0.4926], ["Ga", 0.6667, 0.3333, 0.4926], ["Ga", 0.8333, 0.6667, 0.4926], ["Ga", 0.8333, 0.1667, 0.4926], ["N", 0.1667, 0.6667, 0.4788], ["N", 0.3333, 1.0, 0.4788], ["N", 0.1667, 0.1667, 0.4788], ["N", 0.3333, 0.5, 0.4788], ["N", 0.5, 0.8333, 0.4788], ["N", 0.5, 0.3333, 0.4788], ["N", 0.6667, 0.6667, 0.4788], ["N", 0.8333, 1.0, 0.4788], ["N", 0.6667, 0.1667, 0.4788], ["N", 0.8333, 0.5, 0.4788], ["N", 0.0, 0.8333, 0.4788], ["N", 1.0, 0.3333, 0.4788], ["Ga", 0.1667, 0.6667, 0.4366], ["Ga", 0.3333, 1.0, 0.4366], ["Ga", 0.1667, 0.1667, 0.4366], ["Ga", 0.3333, 0.5, 0.4366], ["Ga", 0.5, 0.8333, 0.4366], ["Ga", 0.5, 0.3333, 0.4366], ["Ga", 0.6667, 0.6667, 0.4366], ["Ga", 0.8333, 1.0, 0.4366], ["Ga", 0.6667, 0.1667, 0.4366], ["Ga", 0.8333, 0.5, 0.4366], ["Ga", 0.0, 0.8333, 0.4366], ["Ga", 1.0, 0.3333, 0.4366], ["N", 0.0, 0.5, 0.4228], ["N", 0.1667, 0.8333, 0.4228], ["N", 0.0, 0.0, 0.4228], ["N", 0.1667, 0.3333, 0.4228], ["N", 0.3333, 0.6667, 0.4228], ["N", 0.3333, 0.1667, 0.4228], ["N", 0.5, 0.5, 0.4228], ["N", 0.6667, 0.8333, 0.4228], ["N", 0.5, 0.0, 0.4228], ["N", 0.6667, 0.3333, 0.4228], ["N", 0.8333, 0.6667, 0.4228], ["N", 0.8333, 0.1667, 0.4228], ["Ga", 0.0, 0.5, 0.3807], ["Ga", 0.1667, 0.8333, 0.3807], ["Ga", 0.0, 0.0, 0.3807], ["Ga", 0.1667, 0.3333, 0.3807], ["Ga", 0.3333, 0.6667, 0.3807], ["Ga", 0.3333, 0.1667, 0.3807], ["Ga", 0.5, 0.5, 0.3807], ["Ga", 0.6667, 0.8333, 0.3807], ["Ga", 0.5, 0.0, 0.3807], ["Ga", 0.6667, 0.3333, 0.3807], ["Ga", 0.8333, 0.6667, 0.3807], ["Ga", 0.8333, 0.1667, 0.3807], ["N", 0.1667, 0.6667, 0.3669], ["N", 0.3333, 1.0, 0.3669], ["N", 0.1667, 0.1667, 0.3669], ["N", 0.3333, 0.5, 0.3669], ["N", 0.5, 0.8333, 0.3669], ["N", 0.5, 0.3333, 0.3669], ["N", 0.6667, 0.6667, 0.3669], ["N", 0.8333, 1.0, 0.3669], ["N", 0.6667, 0.1667, 0.3669], ["N", 0.8333, 0.5, 0.3669], ["N", 0.0, 0.8333, 0.3669], ["N", 1.0, 0.3333, 0.3669], ["H", 0.3333, 1.0, 0.3449], ["H", 0.1667, 0.1667, 0.3449], ["H", 0.3333, 0.5, 0.3449], ["H", 0.5, 0.8333, 0.3449], ["H", 0.6667, 0.6667, 0.3449], ["H", 0.6667, 0.1667, 0.3449], ["H", 0.8333, 0.5, 0.3449], ["H", 0.0, 0.8333, 0.3449], ["H", 1.0, 0.3333, 0.3449], ["Ga", 0.0007, 0.5004, 0.0], ["Ga", 0.1687, 0.8355, 0.0002], ["Ga", 0.9994, 0.9988, 0.0006], ["Ga", 0.1603, 0.334, 0.0], ["Ga", 0.3311, 0.6653, 0.001], ["Ga", 0.3327, 0.1706, 0.9998], ["Ga", 0.4957, 0.4989, 0.001], ["Ga", 0.6645, 0.8301, 0.0017], ["Ga", 0.4984, 0.0001, 0.0022], ["Ga", 0.6673, 0.3332, 0.999], ["Ga", 0.8286, 0.6601, 0.997], ["Ga", 0.833, 0.1623, 0.0008], ["N", 0.168, 0.6701, 0.0141], ["N", 0.3331, 0.0042, 0.0143], ["N", 0.1637, 0.1672, 0.0139], ["N", 0.3283, 0.499, 0.0147], ["N", 0.4991, 0.8327, 0.0146], ["N", 0.5016, 0.3343, 0.0133], ["N", 0.6659, 0.6638, 0.0137], ["N", 0.8326, 0.9965, 0.0143], ["N", 0.6675, 0.1668, 0.0137], ["N", 0.8326, 0.4984, 0.0132], ["N", 0.9972, 0.8289, 0.0122], ["N", 0.9944, 0.3302, 0.0143], ["Ga", 0.167, 0.6673, 0.056], ["Ga", 0.333, 0.0008, 0.0561], ["Ga", 0.1664, 0.1671, 0.0558], ["Ga", 0.3324, 0.4998, 0.0563], ["Ga", 0.4998, 0.833, 0.0564], ["Ga", 0.5005, 0.3333, 0.0556], ["Ga", 0.6672, 0.6659, 0.0557], ["Ga", 0.8336, 0.9998, 0.0563], ["Ga", 0.6673, 0.1675, 0.0559], ["Ga", 0.8332, 0.5, 0.0553], ["Ga", 0.999, 0.8319, 0.0552], ["Ga", 0.9996, 0.3332, 0.056], ["N", 0.0, 0.5, 0.0697], ["N", 0.1667, 0.8333, 0.0697], ["N", 0.0, 0.0, 0.0697], ["N", 0.1667, 0.3333, 0.0697], ["N", 0.3333, 0.6667, 0.0697], ["N", 0.3333, 0.1667, 0.0697], ["N", 0.5, 0.5, 0.0697], ["N", 0.6667, 0.8333, 0.0697], ["N", 0.5, 0.0, 0.0697], ["N", 0.6667, 0.3333, 0.0697], ["N", 0.8333, 0.6667, 0.0697], ["N", 0.8333, 0.1667, 0.0697], ["Ga", 0.0, 0.5, 0.1119], ["Ga", 0.1667, 0.8333, 0.1119], ["Ga", 0.0, 0.0, 0.1119], ["Ga", 0.1667, 0.3333, 0.1119], ["Ga", 0.3333, 0.6667, 0.1119], ["Ga", 0.3333, 0.1667, 0.1119], ["Ga", 0.5, 0.5, 0.1119], ["Ga", 0.6667, 0.8333, 0.1119], ["Ga", 0.5, 0.0, 0.1119], ["Ga", 0.6667, 0.3333, 0.1119], ["Ga", 0.8333, 0.6667, 0.1119], ["Ga", 0.8333, 0.1667, 0.1119], ["N", 0.1667, 0.6667, 0.1257], ["N", 0.3333, 1.0, 0.1257], ["N", 0.1667, 0.1667, 0.1257], ["N", 0.3333, 0.5, 0.1257], ["N", 0.5, 0.8333, 0.1257], ["N", 0.5, 0.3333, 0.1257], ["N", 0.6667, 0.6667, 0.1257], ["N", 0.8333, 1.0, 0.1257], ["N", 0.6667, 0.1667, 0.1257], ["N", 0.8333, 0.5, 0.1257], ["N", 0.0, 0.8333, 0.1257], ["N", 1.0, 0.3333, 0.1257], ["Ga", 0.1667, 0.6667, 0.1679], ["Ga", 0.3333, 1.0, 0.1679], ["Ga", 0.1667, 0.1667, 0.1679], ["Ga", 0.3333, 0.5, 0.1679], ["Ga", 0.5, 0.8333, 0.1679], ["Ga", 0.5, 0.3333, 0.1679], ["Ga", 0.6667, 0.6667, 0.1679], ["Ga", 0.8333, 1.0, 0.1679], ["Ga", 0.6667, 0.1667, 0.1679], ["Ga", 0.8333, 0.5, 0.1679], ["Ga", 0.0, 0.8333, 0.1679], ["Ga", 1.0, 0.3333, 0.1679], ["N", 0.0, 0.5, 0.1817], ["N", 0.1667, 0.8333, 0.1817], ["N", 0.0, 0.0, 0.1817], ["N", 0.1667, 0.3333, 0.1817], ["N", 0.3333, 0.6667, 0.1817], ["N", 0.3333, 0.1667, 0.1817], ["N", 0.5, 0.5, 0.1817], ["N", 0.6667, 0.8333, 0.1817], ["N", 0.5, 0.0, 0.1817], ["N", 0.6667, 0.3333, 0.1817], ["N", 0.8333, 0.6667, 0.1817], ["N", 0.8333, 0.1667, 0.1817], ["Ga", 0.0, 0.5, 0.2238], ["Ga", 0.1667, 0.8333, 0.2238], ["Ga", 0.0, 0.0, 0.2238], ["Ga", 0.1667, 0.3333, 0.2238], ["Ga", 0.3333, 0.6667, 0.2238], ["Ga", 0.3333, 0.1667, 0.2238], ["Ga", 0.5, 0.5, 0.2238], ["Ga", 0.6667, 0.8333, 0.2238], ["Ga", 0.5, 0.0, 0.2238], ["Ga", 0.6667, 0.3333, 0.2238], ["Ga", 0.8333, 0.6667, 0.2238], ["Ga", 0.8333, 0.1667, 0.2238], ["N", 0.1667, 0.6667, 0.2376], ["N", 0.3333, 1.0, 0.2376], ["N", 0.1667, 0.1667, 0.2376], ["N", 0.3333, 0.5, 0.2376], ["N", 0.5, 0.8333, 0.2376], ["N", 0.5, 0.3333, 0.2376], ["N", 0.6667, 0.6667, 0.2376], ["N", 0.8333, 1.0, 0.2376], ["N", 0.6667, 0.1667, 0.2376], ["N", 0.8333, 0.5, 0.2376], ["N", 0.0, 0.8333, 0.2376], ["N", 1.0, 0.3333, 0.2376], ["H", 0.3333, 1.0, 0.2596], ["H", 0.1667, 0.1667, 0.2596], ["H", 0.3333, 0.5, 0.2596], ["H", 0.5, 0.8333, 0.2596], ["H", 0.6667, 0.6667, 0.2596], ["H", 0.6667, 0.1667, 0.2596], ["H", 0.8333, 0.5, 0.2596], ["H", 0.0, 0.8333, 0.2596], ["H", 1.0, 0.3333, 0.2596], ["O", 0.8079, 0.1214, 0.9605], ["O", 0.8689, 0.3962, 0.9183], ["O", 0.6546, 0.1039, 0.9083], ["Ga", 0.9829, 0.5921, 0.6696], ["Hf", 0.1578, 0.0049, 0.9354], ["Ga", 0.4509, 0.4971, 0.8908], ["Ga", 0.295, 0.3313, 0.9422], ["O", 0.0776, 0.0816, 0.8602], ["O", 0.643, 0.0511, 0.8077], ["O", 0.1754, 0.0467, 0.689], ["Hf", 0.2614, 0.5475, 0.724], ["Ga", 0.0978, 0.4866, 0.779], ["O", 0.663, 0.8352, 0.6998], ["Ga", 0.2474, 0.3513, 0.7951], ["O", 0.4296, 0.4927, 0.803], ["O", 0.3923, 0.7351, 0.7001], ["O", 0.9103, 0.8289, 0.6896], ["Ga", 0.1961, 0.0753, 0.728], ["Ga", 0.0406, 0.0381, 0.7849], ["O", 0.0612, 0.4499, 0.7086], ["O", 0.1381, 0.6257, 0.9059], ["O", 0.8244, 0.7691, 0.7413], ["O", 0.0401, 0.8664, 0.7884], ["O", 0.1035, 0.6046, 0.8085], ["O", 0.9102, 0.674, 0.8227], ["Ga", 0.7916, 0.6605, 0.7082], ["O", 0.8022, 0.62, 0.9584], ["O", 0.1095, 0.3764, 0.812], ["O", 0.3569, 0.6936, 0.9604], ["O", 0.8398, 0.1336, 0.8584], ["O", 0.2188, 0.8891, 0.6411], ["O", 0.8214, 0.9467, 0.9047], ["Ga", 0.4985, 0.3471, 0.6585], ["O", 0.4896, 0.9504, 0.7512], ["Ga", 0.2954, 0.7332, 0.8761], ["Ga", 0.1418, 0.1569, 0.6627], ["O", 0.9864, 0.9874, 0.9599], ["O", 0.2701, 0.5745, 0.8598], ["Hf", 0.7627, 0.1327, 0.7701], ["Hf", 0.875, 0.9651, 0.7122], ["O", 0.846, 0.5928, 0.8873], ["O", 0.5036, 0.9994, 0.6418], ["Ga", 0.9626, 0.1049, 0.8838], ["Ga", 0.5323, 0.5893, 0.7693], ["O", 0.725, 0.8526, 0.8446], ["Ga", 0.1093, 0.7741, 0.8182], ["O", 0.6645, 0.819, 0.9614], ["O", 0.5622, 0.4499, 0.9136], ["O", 0.0361, 0.5121, 0.9624], ["Ga", 0.6745, 0.7974, 0.8808], ["Hf", 0.5244, 0.6707, 0.6719], ["Ga", 0.5005, 0.6646, 0.9446], ["O", 0.2102, 0.1754, 0.7951], ["O", 0.9923, 0.4609, 0.6474], ["O", 0.9877, 0.2671, 0.9022], ["O", 0.6459, 0.7947, 0.6431], ["Hf", 0.0851, 0.4456, 0.9284], ["O", 0.3701, 0.2311, 0.734], ["O", 0.4562, 0.8942, 0.8563], ["O", 0.4963, 0.5011, 0.6439], ["Hf", 0.3399, 0.8443, 0.6686], ["Hf", 0.8586, 0.6885, 0.7769], ["O", 0.4911, 0.0193, 0.6943], ["O", 0.6339, 0.2714, 0.8761], ["Ga", 0.2964, 0.8399, 0.7613], ["O", 0.8038, 0.2619, 0.6939], ["O", 0.6178, 0.5661, 0.6922], ["O", 0.6759, 0.231, 0.7464], ["Hf", 0.8734, 0.4045, 0.7284], ["O", 0.5826, 0.6108, 0.8639], ["Ga", 0.4592, 0.978, 0.8212], ["O", 0.1222, 0.3005, 0.6459], ["Hf", 0.6419, 0.17, 0.6659], ["Ga", 0.7785, 0.0148, 0.8275], ["Ga", 0.6651, 0.1494, 0.9462], ["O", 0.9798, 0.1397, 0.6883], ["O", 0.137, 0.7491, 0.6847], ["O", 0.5399, 0.2796, 0.6929], ["O", 0.6366, 0.3183, 0.6412], ["O", 0.4659, 0.6825, 0.7493], ["O", 0.031, 0.9953, 0.6414], ["Ga", 0.5543, 0.8499, 0.7289], ["Hf", 0.7412, 0.4837, 0.9275], ["O", 0.3117, 0.1845, 0.9608], ["Hf", 0.482, 0.1261, 0.7283], ["O", 0.5336, 0.7072, 0.907], ["O", 0.9245, 0.4324, 0.8535], ["O", 0.3564, 0.6949, 0.6461], ["O", 0.5016, 0.0019, 0.962], ["Ga", 0.5893, 0.5829, 0.8262], ["O", 0.4365, 0.1109, 0.8422], ["O", 0.8842, 0.0593, 0.7944], ["O", 0.3014, 0.4618, 0.9151], ["O", 0.3799, 0.8639, 0.9072], ["O", 0.2978, 0.8794, 0.8007], ["O", 0.3244, 0.0744, 0.9003], ["O", 0.9302, 0.6879, 0.643], ["O", 0.223, 0.4314, 0.7606], ["O", 0.7501, 0.0045, 0.7405], ["Ga", 0.4832, 0.4124, 0.7173], ["O", 0.3842, 0.329, 0.8656], ["O", 0.8582, 0.5401, 0.7001], ["O", 0.2779, 0.9712, 0.7398], ["O", 0.1496, 0.3415, 0.9607], ["O", 0.3565, 0.4622, 0.7018], ["O", 0.0469, 0.8553, 0.9102], ["O", 0.886, 0.5457, 0.7586], ["Ga", 0.8303, 0.5344, 0.8485], ["O", 0.6691, 0.3114, 0.9586], ["Ga", 0.347, 0.8438, 0.9452], ["Ga", 0.5214, 0.2991, 0.8502], ["Ga", 0.0623, 0.8693, 0.6645], ["Hf", 0.4775, 0.0503, 0.8841], ["O", 0.4601, 0.4988, 0.9623], ["Ga", 0.1112, 0.4974, 0.8389], ["Hf", 0.82, 0.2751, 0.8831], ["O", 0.3274, 0.2112, 0.6437], ["O", 0.6856, 0.6846, 0.7946], ["O", 0.2072, 0.8717, 0.9604], ["O", 0.1538, 0.7711, 0.8584], ["O", 0.1951, 0.6546, 0.7529], ["O", 0.1684, 0.1747, 0.9154], ["O", 0.9311, 0.3255, 0.7642], ["Ga", 0.8207, 0.9678, 0.9441], ["Ga", 0.2404, 0.1616, 0.8792], ["O", 0.591, 0.4891, 0.7491], ["Ga", 0.039, 0.711, 0.8915], ["Ga", 0.9644, 0.2881, 0.6691], ["O", 0.8051, 0.1725, 0.6436], ["O", 0.0334, 0.0473, 0.7439], ["O", 0.6535, 0.4493, 0.8306]]}, "definitions": "The barrier for holes is the channel's valence edge less the insulator's, and that for electrons is the insulator's conduction edge less the channel's. By our own rule, the glass's valence edge passes over one filled level for every 20 anions, which in oxides usually puts it 0.2 to 0.7 eV under the highest, and with nitrogen can put it further. Its conduction edge passes over up to as many empty levels that are spread over fewer than ten atoms.", "run_times": ["r²SCAN and HSE06 on the channel's crystal (4 atoms): 11 s on 16 vCPUs (Intel Xeon).", "melt, quench and vibrations of the glass with PET-MAD, 6 runs (114 atoms): 2,426 to 3,129 s each on 4 vCPUs (AMD EPYC).", "r²SCAN relaxation of the glass in the DFT code, 6 runs (114 atoms): 169 to 341 s each on 16 vCPUs (AMD EPYC, Intel Xeon).", "levels of the glass in the DFT code, once with HSE06 and twice with dielectric-dependent PBE0, 6 runs (114 atoms): 512 to 925 s each on 16 vCPUs (AMD EPYC, Intel Xeon).", "melt and quench of the insulator on the channel with PET-MAD, 10 runs (299 atoms): 1,456 to 3,195 s each on 16 vCPUs (AMD EPYC).", "r²SCAN relaxation of the stack in the DFT code, 10 runs (389 atoms): 411 to 1,164 s each on 16 vCPUs (AMD EPYC, Intel Xeon)."]}